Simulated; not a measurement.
{"formula": "Mg2CoF6", "space_group": "R3", "property": "relaxed structure and formation energy", "method": {"name": "r²SCAN+U (U = 2.3 eV on Co)", "program": "dft", "known_error": "On oxides and halides with a U in our tests, it missed measured formation enthalpies by 0.03 eV per atom and volumes by 1% on average. Its competing phases and elements may have used any of our builds. Put on one zero, their energies agreed within 0.13 meV per atom in nine of ten, but about one magnetic run in fifty ended in another state."}, "notes": ["A learned potential took the relaxation's first steps, and DFT finished it. No distortion of lower symmetry was looked for, except any that an order of spins or orbitals brings, so the crystal may be unstable against one.", "The hull is built from a list of measured and predicted phases of these elements, in the same method. Most of those were relaxed by a learned potential and then loosely by DFT, which in a few left the potential's cell as it was.", "The energies of the metals with a U, and of O₂, F₂ and Cl₂, each have a shift that is fitted to measured formation enthalpies.", "In our tests on fluorides of Cr and Co, the method favoured the metal's higher valence by about 0.2 eV per metal atom, which bears on the energy above the hull.", "A label such as Mg1 counts that element's sites, in the structure's order.", "The formation energy is relative to hcp Mg, Co's fitted energy and F₂'s fitted energy.", "Our list of phases has no other structure of this formula, so none was compared.", "In our tests on five chlorides and bromides, the gap in r²SCAN with a U was up to 1.5 eV too narrow. We have tested no fluoride, whose gap may be several eV too narrow.", "r²SCAN+U can choose the wrong magnetic order, or give one to a crystal that really has none."], "caution": "Some of these results are doubtful; see the notes after them.", "values": {"formation_energy_eV_per_atom": -3.269, "energy_above_hull_meV_per_atom": 85, "band_gap_eV": 4.11, "gap_is_direct": false, "least_direct_gap_eV": 4.12, "density_g_per_cm3": 3.42, "volume_Å3_per_atom": 11.97, "magnetic_order": "ferromagnetic", "kind_of_order_is_decided_in_this_method": false, "net_moment_μB_per_formula_unit": 3.0, "dimensions_of_bonding": 3, "is_polar": true, "nearest_neighbours_Å": {"Mg–F": 1.96, "Co–F": 2.0}, "neighbours": {"Mg1": "6 F (3 at 1.98 and 3 at 2.03 Å) [MgF₆ octahedron, angles 78 to 96°]", "Mg2": "6 F (3 at 1.96 and 3 at 2.01 Å) [MgF₆ octahedron, angles 79 to 103°]", "Co": "6 F (3 at 2.00 and 3 at 2.11 Å) [CoF₆ octahedron, angles 81 to 97°]", "F1": "2 Mg at 1.96 and 1.98 Å and 1 Co at 2.11 Å", "F2": "1 Co at 2.00 Å and 2 Mg at 2.01 and 2.03 Å"}, "shortest_distances_of_other_pairs_Å": {"Mg–Mg": 2.76, "Mg–Co": 3.01}, "lowest_mixture_of_other_formulas": [{"formula": "MgF2", "space_group": "P4_2/mnm", "share_of_atoms": 0.667, "formation_energy_eV_per_atom": -3.849, "structure_is_from": "the Materials Project"}, {"formula": "CoF2", "space_group": "P4_2/mnm", "share_of_atoms": 0.333, "formation_energy_eV_per_atom": -2.363, "structure_is_from": "the Materials Project"}], "energy_above_that_mixture_meV_per_atom": 85}, "structure": {"cell": {"a": 5.173, "c": 13.943}, "sites": [["Mg", "3a", 0, 0, 0], ["Mg", "3a", 0, 0, 0.198], ["Co", "3a", 0, 0, 0.5049], ["F", "9b", 0.0115, 0.3399, 0.5916], ["F", "9b", 0.0308, 0.6286, 0.7666]], "relaxed_in": "r²SCAN+U (U = 2.3 eV on Co)", "before_relaxation": {"source": "a calculated one from the Alexandria database", "space_group": "R3", "cell": {"a": 5.245, "c": 14.19}, "sites": [["Mg", "3a", 0, 0, 0], ["Mg", "3a", 0, 0, 0.1982], ["Co", "3a", 0, 0, 0.5052], ["F", "9b", 0.0122, 0.3398, 0.5914], ["F", "9b", 0.0292, 0.6225, 0.7668]]}}, "notes_on_the_results": {"notes": ["The lowest orders that were compared lie within 1 meV per magnetic atom of each other, so in this method the crystal would order only below about 10 K, if at all, unless other pairs of spins couple more strongly.", "Through its 6 F, Mg1 shares a face with 1 Mg, and corners with 3 Mg (Mg–F–Mg 128°) and 6 Co. Through its 6 F, Mg2 shares a face with 1 Mg, edges with 3 Co, and corners with 3 Mg (Mg–F–Mg 128°). Through its 6 F, Co shares edges with 3 Mg, and corners with 6 Mg.", "The magnetic order is undecided, since the lowest states are too close to rank with confidence.", "Occupations of the d shells' natural orbitals, out of 1 for each spin, with U = 2.3 eV on Co: Co, majority 1.00 × 5 and minority 1.00 × 2, 0.08 × 2, 0.03.", "The electrons with a U may settle in several states, and this is the lowest that a search found in this cell.", "The band gap is indirect, from the zone-boundary point k = (0.5, 0, 0.5) to the zone-boundary point k = (0, 0, 1.5). Both edges of the gap belong to the minority spin. The least direct gap within one spin lies at the zone-boundary point k = (0, 0.5, 1). Here k is in the reciprocal axes of the conventional cell."]}, "run_times": {"relaxation_and_ground_state": ["The learned potential PET-OMat, first guess at the structure, which DFT may not use (9 atoms): 15 s on 4 vCPUs (AMD EPYC).", "r²SCAN+U single point, 2 runs (9 atoms, 98 k-points, spin-polarised): 9 to 10 s each on 4 vCPUs (AMD EPYC).", "r²SCAN+U search for the lowest filling of the orbitals, 2 runs (9 atoms, spin-polarised, light settings): 7 s (3×3×3 k-mesh) and 24 s (25 k-points) on 4 vCPUs (AMD EPYC).", "r²SCAN+U relaxation (9 atoms, 98 k-points, spin-polarised, 6 steps): 15 s on 16 vCPUs (AMD EPYC).", "r²SCAN+U single point, 8 runs (spin-polarised): from 6 s (9 atoms, 4×4×4 k-mesh, light settings) to 26 s (9 atoms, 7×7×7 k-mesh) on 4 vCPUs (AMD EPYC), summing to 94 s.", "r²SCAN+U single point, 4 runs (spin-polarised): from 12 s (18 atoms, 64 k-points, light settings) to 64 s (18 atoms, 256 k-points) on 16 vCPUs (AMD EPYC), summing to 1.8 min.", "r²SCAN+U single point (9 atoms, 98 k-points, light settings): 11 s on 4 vCPUs (AMD EPYC).", "r²SCAN+U single point with band energies, 2 runs (9 atoms, 8×8×8 k-mesh, spin-polarised): 13 s (bands at 40 k-points) and 20 s (bands at 91 k-points) on 16 vCPUs (AMD EPYC).", "Together these used 53 vCPU-minutes."]}}